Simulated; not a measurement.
{"formula": "InSnS2Br", "space_group": "P2_1/m", "property": "relaxed structure and formation energy", "method": {"name": "r²SCAN+rVV10", "program": "dft", "known_error": "On layered crystals in our tests, it missed measured formation enthalpies by 0.08 eV per atom and volumes by 1.9% on average. Its competing phases and elements may have used any of our builds. Put on one zero, their energies agreed within 0.13 meV per atom in nine of ten, but about one magnetic run in fifty ended in another state."}, "notes": ["The values with spin–orbit coupling rest on a further run, with no atom moved. All the others leave it out.", "The hull is built from a list of measured and predicted phases of these elements, in the same method. Most of those were relaxed by a learned potential and then loosely by DFT, which in a few left the potential's cell as it was.", "A label such as S1 counts that element's sites, in the structure's order.", "Our list of phases has no other structure of this formula, so none was compared.", "The gap in r²SCAN+rVV10 is typically 20 to 30% too narrow, by our tests."], "values": {"formation_energy_eV_per_atom": -0.693, "energy_above_hull_meV_per_atom": 48, "cohesive_energy_eV_per_atom": 3.44, "band_gap_eV": 1.48, "gap_is_direct": false, "least_direct_gap_eV": 1.55, "density_g_per_cm3": 4.53, "volume_Å3_per_atom": 27.68, "magnetic_order": "none", "formation_energy_with_spin_orbit_eV_per_atom": -0.687, "band_gap_with_spin_orbit_eV": 1.48, "least_direct_gap_with_spin_orbit_eV": 1.54, "dimensions_of_bonding": 2, "is_polar": false, "nearest_neighbours_Å": {"In–S": 2.47, "In–Br": 2.53, "Sn–S": 2.65}, "neighbours": {"In": "4 S (2 at 2.47 and 2 at 2.76 Å) and 1 Br at 2.53 Å", "Sn": "4 S (1 at 2.65, 1 at 2.67 and 2 at 2.87 Å) [SnS₄, all to one side, with angles of 74, 81, 85 and 145°]", "S1": "1 In at 2.47 Å and 3 Sn (1 at 2.65 and 2 at 2.87 Å)", "S2": "3 In (1 at 2.47 and 2 at 2.76 Å) and 1 Sn at 2.67 Å", "Br": "1 In at 2.53 Å"}, "shortest_distances_of_other_pairs_Å": {"In–Sn": 3.81, "In–In": 3.82}, "lowest_mixture_of_other_formulas": [{"formula": "In2S3", "space_group": "I4_1/amd", "share_of_atoms": 0.5, "formation_energy_eV_per_atom": -0.772, "structure_is_from": "the Materials Project"}, {"formula": "SnBr2", "space_group": "Pnma", "share_of_atoms": 0.3, "formation_energy_eV_per_atom": -0.832, "structure_is_from": "the Materials Project"}, {"formula": "SnS", "space_group": "Pnma", "share_of_atoms": 0.2, "formation_energy_eV_per_atom": -0.522, "structure_is_from": "the Materials Project"}], "energy_above_that_mixture_meV_per_atom": 48}, "structure": {"cell": {"a": 6.381, "b": 5.474, "c": 7.972, "beta": 83.79}, "sites": [["In", "2e", 0.1035, 0.25, 0.1361], ["Sn", "2e", 0.2331, 0.25, 0.591], ["S", "2e", 0.9007, 0.25, 0.4189], ["S", "2e", 0.9511, 0.25, 0.8644], ["Br", "2e", 0.4913, 0.25, 0.1771]], "relaxed_in": "r²SCAN+rVV10", "before_relaxation": {"source": "a calculated one from the Alexandria database", "space_group": "P2_1/m", "cell": {"a": 7.196, "b": 5.614, "c": 7.958, "beta": 91.17}, "sites": [["In", "2e", 0.102, 0.25, 0.1426], ["Sn", "2e", 0.196, 0.25, 0.6164], ["S", "2e", 0.9101, 0.25, 0.3992], ["S", "2e", 0.9438, 0.25, 0.8626], ["Br", "2e", 0.4481, 0.25, 0.2138]]}}, "notes_on_the_results": {"notes": ["DFT reaches this structure both by itself and after a learned potential has taken the relaxation's first steps. No distortion of lower symmetry was looked for, except any that an order of spins or orbitals brings, so the crystal may be unstable against one.", "Through its 4 S and 1 Br, In shares edges with 2 In and 2 Sn, and corners with 2 In (In–S–In 165°) and 2 Sn. Through its 4 S, Sn shares edges with 2 In and 2 Sn, and corners with 2 In and 2 Sn (Sn–S–Sn 145°).", "The strongest bonds, judged by their lengths, form layers, and the shortest contact between those is S–Br at 3.41 Å.", "The formation energy is relative to fcc In, grey Sn, orthorhombic S₈ and solid Br₂.", "No moments survive from a start with parallel spins.", "The band gap is indirect, from a point near k = (0.14, 0, −0.34) to a point near k = (0.18, 0.01, −0.03). At their nearest, the two edges' k-points lie 0.25 Å⁻¹ apart. The least direct gap lies at a point near k = (0.19, 0, −0.04). Here k is in the reciprocal axes of the conventional cell."]}, "run_times": {"relaxation_and_ground_state": ["The learned potential PET-MAD, first guess at the structure, which DFT may not use (10 atoms): 9 s on 4 vCPUs (AMD EPYC).", "r²SCAN+rVV10 single point, 3 runs (10 atoms): from 7 s to 19 s (both of those: 36 k-points, spin-polarised) on 4 vCPUs, summing to 33 s.", "r²SCAN+rVV10 relaxation, 2 runs (10 atoms): 10 s (150 k-points, 2 steps) and 16 s (36 k-points, 9 steps) on 16 vCPUs (Intel Xeon).", "r²SCAN+rVV10 relaxation, 3 runs (10 atoms, 24 k-points): from 12 s (2 steps) to 29 s (8 steps) on 4 vCPUs (Intel Xeon), summing to 60 s.", "r²SCAN+rVV10 single point with band energies, 2 runs (10 atoms, 36 k-points): 10 s (bands at 51 k-points) and 16 s (bands at 97 k-points) on 16 vCPUs (Intel Xeon).", "r²SCAN+rVV10 single point with band energies, 2 runs (10 atoms, 36 k-points): 11 s (bands at 10 k-points) and 21 s (bands at 35 k-points) on 4 vCPUs (Intel Xeon).", "r²SCAN+rVV10+SOC single point with band energies (10 atoms, 24 k-points, bands at 17 k-points): 13 s on 16 vCPUs (Intel Xeon).", "Together these used 26 vCPU-minutes."]}}